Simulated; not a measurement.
{"formula": "Ir3Ge", "space_group": "I4/mcm", "property": "relaxed structure and formation energy", "method": {"name": "r²SCAN", "program": "our DFT code", "known_error": "On alloys and other crystals with few anions or none in our tests, it missed measured formation enthalpies by 0.05 eV per atom and volumes by 1.5% on average. Its competing phases and elements may have used one too. Put on one zero, their energies agreed within 0.13 meV per atom in nine of ten, but about one magnetic run in fifty ended in another state."}, "notes": ["A learned potential took the relaxation's first steps, and DFT finished it. No distortion of lower symmetry was looked for, except any that an order of spins or orbitals brings, so the crystal may be unstable against one.", "The values with spin–orbit coupling rest on a further run, with no atom moved. All the others leave it out. In our tests on six compounds, our DFT code and VASP differed by 0.01 eV per atom on average in the coupling's effect on the formation energy.", "The hull is built from a list of measured and predicted phases of these elements, in the same method. Most of those were relaxed by a learned potential and then loosely by DFT, which in a few left the potential's cell as it was.", "In our tests the cohesive energies of 22 transition metals missed by 0.4 eV per atom on average, and a compound carries its elements' errors in proportion.", "The states at the Fermi level are averaged over about 0.1 eV.", "A label such as Ir1 counts that element's sites, in the structure's order.", "The formation energy is relative to fcc Ir and diamond Ge.", "Our list of phases has no other structure of this formula, so none was compared."], "structure": {"cell": {"a": 5.283, "c": 8.183}, "sites": [["Ir", "4a", 0, 0, 0.25], ["Ir", "8h", 0.1873, 0.6873, 0], ["Ge", "4b", 0, 0.5, 0.25]], "relaxed_in": "r²SCAN", "before_relaxation": {"source": "a calculated one from the Open Quantum Materials Database", "space_group": "I4/mcm", "cell": {"a": 5.321, "c": 8.256}, "sites": [["Ir", "4a", 0, 0, 0.25], ["Ir", "8h", 0.188, 0.688, 0], ["Ge", "4b", 0, 0.5, 0.25]]}}, "values": {"formation_energy_eV_per_atom": -0.097, "energy_above_hull_meV_per_atom": 71, "cohesive_energy_eV_per_atom": 6.41, "band_gap_eV": 0.0, "states_at_fermi_level_per_eV_per_atom": 0.58, "unenhanced_sommerfeld_coefficient_mJ_per_K2_per_mol_of_atoms": 1.36, "density_g_per_cm3": 18.89, "volume_Å3_per_atom": 14.27, "magnetic_order": "none", "formation_energy_with_spin_orbit_eV_per_atom": -0.078, "band_gap_with_spin_orbit_eV": 0.0, "states_at_fermi_level_with_spin_orbit_per_eV_per_atom": 0.55, "dimensions_of_bonding": 3, "is_polar": false, "nearest_neighbours_Å": {"Ir–Ge": 2.48}, "neighbours": {"Ir1": "4 Ge at 2.64 Å and 8 Ir at 2.81 Å [distorted cuboctahedron]", "Ir2": "4 Ge (2 at 2.48 and 2 at 3.11 Å) and 9 Ir (4 at 2.72, 1 at 2.80 and 4 at 2.81 Å)", "Ge": "12 Ir (4 at 2.48, 4 at 2.64 and 4 at 3.11 Å) [distorted cuboctahedron]"}, "shortest_distances_of_other_pairs_Å": {"Ge–Ge": 3.74}, "lowest_mixture_of_other_formulas": [{"formula": "IrGe", "space_group": "Pnma", "share_of_atoms": 0.5, "formation_energy_eV_per_atom": -0.335, "structure_is_from": "the Materials Project"}, {"formula": "Ir", "share_of_atoms": 0.5}], "energy_above_that_mixture_meV_per_atom": 71}, "notes_on_the_results": {"notes": ["The relaxed crystal is itself among the listed phases, one built by analogy with a form of Ir₃Si.", "No lower state came from starting with parallel spins."]}, "run_times": {"relaxation_and_ground_state": ["The learned potential PET-MAD, first guess at the structure, which DFT may not use (8 atoms): 15 s on 4 vCPUs (AMD EPYC).", "Our DFT code, r²SCAN single point, 5 runs (8 atoms): from 8 s (7×7×7 k-mesh, light settings) to 14 s (800 k-points) on 4 vCPUs (AMD EPYC), summing to 54 s.", "Our DFT code, r²SCAN relaxation (8 atoms, 7×7×7 k-mesh, 6 steps): 15 s on 4 vCPUs (AMD EPYC).", "Our DFT code, r²SCAN single point with band energies (8 atoms, 432 k-points, bands at 200 k-points): 19 s on 4 vCPUs (AMD EPYC).", "Our DFT code, r²SCAN single point with density of states (8 atoms, 6×6×6 k-mesh, 12×12×12 k-mesh for the density of states): 15 s on 4 vCPUs (AMD EPYC).", "Our DFT code, r²SCAN+SOC single point with density of states (8 atoms, 6×6×6 k-mesh, 12×12×12 k-mesh for the density of states): 20 s on 16 vCPUs (AMD EPYC).", "Together these used 13 vCPU-minutes."]}}